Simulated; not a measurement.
{"formula": "Sn6AsTe3S2", "space_group": "C2/m", "property": "plasma frequency and Fermi velocity", "method": {"name": "r²SCAN+rVV10", "program": "The DFT code and BoltzTraP2 26.3.1", "known_error": "In our tests on 28 metals, its plasma frequencies missed the measured ones by 13% in the median and were mostly too high, most of all in the magnets Fe and FeSn, at 1.7 and 2.6 times the measured."}, "notes": ["BoltzTraP2 interpolated the bands from 1369 irreducible k-points. The sums over the Fermi surface are at 300 K, without spin–orbit coupling. The plasma frequency is Drude's, unscreened. All electrons are taken to have one mean free path λ, which isn't calculated. Correlations that make electrons heavier are left out."], "structure": {"cell": {"a": 7.383, "b": 12.784, "c": 7.388, "beta": 109.37}, "sites": [["Sn", "4i", 0.2537, 0, 0.7727], ["Sn", "8j", 0.2396, 0.1652, 0.2223], ["As", "2a", 0, 0, 0], ["Te", "2d", 0, 0.5, 0.5], ["Te", "4h", 0, 0.1644, 0.5], ["S", "4g", 0, 0.3299, 0]], "relaxed_in": "r²SCAN+rVV10", "starting_structure": "a calculated one from the Alexandria database"}, "values": {"plasma_frequency_eV": 3.61, "rms_fermi_velocity_1e5_m_per_s": 6.78, "resistivity_times_mean_free_path_1e-16_ohm_m2": 27.4, "lowest_plasma_frequency_eV": 3.44, "highest_plasma_frequency_eV": 3.78, "resistivity_times_mean_free_path_along_best_axis_1e-16_ohm_m2": 25.1, "resistivity_times_mean_free_path_along_worst_axis_1e-16_ohm_m2": 30.3}, "ground_state": {"method": "r²SCAN+rVV10", "program": "dft", "energy_above_hull_meV_per_atom": 62, "magnetic_order": "none"}, "notes_on_the_results": {"notes": ["The plasma frequency is 3.78 eV at 2° from [10−1], 3.60 at 2° from [101] and 3.44 along b, with a root mean square of 3.61. On their own k-mesh, these sums have 0.30 states per eV and atom at the Fermi level.", "The resistivity times λ is 25.1 × 10⁻¹⁶ Ω m² at 2° from [10−1], 27.2 at 2° from [101] and 30.3 along b, with a harmonic mean of 27.4."]}, "run_times": {"this_property": ["r²SCAN+rVV10 single point with band energies, 7 runs (12 atoms, 135 k-points): from 11 s (bands at 77 k-points) to 78 s (bands at 320 k-points) on 16 vCPUs, summing to 4.2 min.", "BoltzTraP2, band interpolation and Boltzmann transport, 4 runs (12 atoms, 4 bands): from 4 s (77 irreducible k-points) to 10 s (1,369 irreducible k-points) on 4 vCPUs (Intel Xeon), summing to 24 s.", "Together these used 69 vCPU-minutes."]}}